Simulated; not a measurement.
{"formula": "SbSiTe3", "space_group": "R-3", "property": "large polarons", "method": {"name": "r²SCAN+rVV10, by Fröhlich's model and Feynman's solution of it, from the band masses, the Born charges and the vibrations at Γ, with the response to a field in r²SCAN", "program": "dft", "known_error": "In our tests on six simple semiconductors and halides, the electrons' coupling lay within 20% of the value that follows from measurements in five (listed by Devreese, arXiv:cond-mat/0004497) and was half of it in CuCl (whose measured phonon we took from memory), and holes, edges of d or f bands and compounds of Pb, Bi or Po weren't tested."}, "notes": ["Spin–orbit coupling is left out. Where an edge is made of the levels of Sb or Te, other than s levels, it can change that carrier's mass severalfold, and the other values change with the mass.", "Masses are in electron masses, at the polar phonons' energy from each band edge, and α is the Fröhlich coupling. The model leaves out short-range forces, which can trap a carrier whatever its α.", "Here k is in the reciprocal vectors of the cell that is given.", "The remaining notes are on the crystal's structure and ground state.", "Without spin–orbit coupling, a narrow gap in r²SCAN+rVV10 of a compound of Sb, Te, Hg or Tl can be too wide as well as too narrow.", "With spin–orbit coupling a gap in r²SCAN+rVV10 is usually too narrow, so it needn't be nearer the real one than the gap without."], "caution": "Some of these results are doubtful; see the notes after them.", "structure": {"cell": {"a": 7.204, "c": 21.635}, "sites": [["Sb", "6c", 0, 0, 0.1665], ["Si", "6c", 0, 0, 0.4468], ["Te", "18f", -0.0002, 0.3321, 0.5904]], "relaxed_in": "r²SCAN+rVV10", "starting_structure": "a calculated one from the Open Quantum Materials Database"}, "values": {"electron_frohlich_coupling": 0.347, "electron_polaron_binding_meV": 5.8, "electron_polaron_mass_m_e": 0.15, "hole_frohlich_coupling": 0.882, "hole_polaron_binding_meV": 15, "hole_polaron_mass_m_e": 0.78, "mean_longitudinal_polar_phonon_meV": 17}, "ground_state": {"method": "r²SCAN+rVV10", "program": "dft", "energy_above_hull_meV_per_atom": 0, "magnetic_order": "none"}, "notes_on_the_results": {"notes": ["ε∞ is 15.68 and ε₀ is 33.3, and 1/ε∞ − 1/ε₀, as a mean over directions, is 0.0314. The longitudinal polar modes that screen most lie between 12 and 20 meV.", "Electrons, at the zone-boundary point k = (0, 0, 1.5): the conductivity mass is 0.14, and α uses ⟨√m⟩² = 0.15. Summed over the polar modes, α is 0.35, and with a mean phonon of 17 meV the length √(ħ/2mω) is 39.3 Å. The polaron is bound by 5.8 meV, and its mass is 0.15. With the band's anisotropy, the coupling adds to the polaron's mass, to first order, as α = 0.38 would in a round band. By direction and band, the masses run from about 0.11 to 0.33 or more, so one mass stands for them only roughly.", "Holes, at a point near k = (0.07, −0.05, 1.5): the conductivity mass is 0.64, and α uses ⟨√m⟩² = 0.93. Summed over the polar modes, α is 0.88, and with a mean phonon of 17 meV the length √(ħ/2mω) is 15.6 Å. The polaron is bound by 15.1 meV, and its mass is 0.78. With the band's anisotropy, the coupling adds to the polaron's mass, to first order, as α = 1.18 would in a round band. By direction and band, the masses run from about 0.28 to 2.7 or more, so one mass stands for them only roughly.", "Each band within 0.12 eV of an edge is calculated out to 0.4 Å⁻¹ from it, and interpolated smoothly between the calculated directions. The conductivity mass is from the carriers' mean squared speed in those bands, by Boltzmann's weights. Their kT is set to two fifths of the phonons' energy, so that a parabolic band's current would be carried at that energy.", "For the coupling and the range of masses, a band is taken as a parabola in each direction, which understates α and the polaron's mass where it flattens further out. Where it doesn't reach the phonons' energy, the parabola is fitted where it comes nearest to that, and is rough. In the coupling, a split-off band counts by its Boltzmann factor at 300 K, or is left out if it's over 0.04 eV away and flat in some direction. A polaron's mass is the conductivity mass times the factor that Feynman's whole solution gives for the ellipsoid that best fits its band.", "With so narrow a calculated gap, ε∞ and a light band's mass can be far off, and the polarons' values with them."]}, "run_times": {"this_property": ["r²SCAN+rVV10 finite-difference Γ-point phonons with their ground state (10 atoms, 5×5×5 k-mesh): 5.0 min on 16 vCPUs (Intel Xeon).", "r²SCAN DFPT permittivity and Born charges with their ground state (10 atoms, 5×5×5 k-mesh, 8×8×8 k-mesh for the field's response in a reduced basis): 9.2 min on 16 vCPUs (AMD EPYC).", "r²SCAN+rVV10 single point with band energies, 2 runs (10 atoms, 81 k-points): 7 s (bands at 77 k-points) and 43 s (bands at 393 k-points) on 16 vCPUs.", "r²SCAN+rVV10 single point with band energies, 4 runs (10 atoms, 81 k-points): from 12 s (bands at 1 k-point) to 2.5 min (bands at 393 k-points) on 4 vCPUs, summing to 3.2 min.", "Together these used 4.2 vCPU-hours."]}}